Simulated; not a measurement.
{"what": "Modifying a surface, as before an etch: H replaced by I, on diamond(100)-(2×1), with one H on each dimer atom", "coverage": "1 exchange in the cell, which is 1.0 per nm², or 1/16 for each (1×1) cell of the unreconstructed face", "series": "The coverage changes, through 1, 4, 8 and 12 in the cell.", "method": "Plane-wave PAW DFT in our DFT code, with a smooth cutoff centred on 570 eV, a Γ-centred 3×3 mesh, a dipole correction, and Gaussian smearing of 0.02 eV, extrapolated to zero. Slabs and gases were relaxed in r²SCAN+rVV10. RPBE, rev-vdW-DF2 and HSE06 are single points on the r²SCAN+rVV10 structures and lattice, and of those only rev-vdW-DF2 has dispersion. The cell keeps the untreated lattice, so a modified layer can be strained. Energies have no zero-point, thermal or spin–orbit terms, and none is a barrier. Each slab's energy had a search for lower electronic states, spin-polarised ones included (a lighter one in HSE06). Each gas is the lowest of a few shapes, in each functional's own lowest spin, which needn't be the measured ground state.", "starting_surface": "C₁₂₈H₃₂, over 101.2 Å². The slab was cut from the bulk crystal, with 8 atomic layers and a back of H-ended dimers. The lowest 3 layers and their H are held.", "search": "Basin hopping with short anneals, on the learned potentials PET-MAD-XS and PET-MAD-S (1.6), which have no spin, tried 4,530 structures, with the added atoms on the surface, in its bonds and beneath it. The lowest structures with other added elements were also tried here, first on a learned potential. The surface's own atoms could move, but none was added or lost beyond the exchange, which fixes only the net composition. A structure didn't count if a molecule had come off (but for a hydride that hydrogen bonds hold), if two like added atoms had bonded, if one lay among the held atoms, or if it stood over 6 Å above the starting top. DFT calculated 2 of them and relaxed 2, with PET-MAD-S choosing the optimiser's steps. The lowest in this cell needn't be the real surface's form, nor one that it can reach.", "known_errors": "This kind's check against measurements passed for structures, and missed for energies and levels. In r²SCAN+rVV10, 25 bond lengths of adatoms on metals, Si and Ge were off by a mean 1.3% (0.03 Å), and the commonest site was right in all 30 layers, though for I on Ni(100) the lowest structure was a rebuilt one, and not the measured overlayer. It overbound H, O, Cl and I on metals by a mean 12% of the bond to the free atom (0.41 eV in 14 cases, against a mark of 8%), and by 28% in the four with a halogen. On those 14, rev-vdW-DF2 erred by 12% and RPBE by 5%. They take the lowest calculated coverage, which can be below the measured one. In r²SCAN+rVV10, eight changes of a work function, ionisation energy or electron affinity were off by a mean 38% (0.51 eV, against a mark of 25%), and 11 of 12 measured signs were right. The largest error was 87% (2.6 eV), for O on diamond, where the search found a rebuilt layer that the real surface needn't have. No binding energy was checked on a semiconductor. Against nine measured enthalpies of reactions among main-group gases, the bare electronic energies were off by a mean 2% (0.16 eV) in r²SCAN+rVV10, 8% in RPBE, 5% in rev-vdW-DF2 and 2% in HSE06. Against four of tungsten's fluorides, which also lack spin–orbit coupling, r²SCAN+rVV10 overbound by a mean 7% (0.9 eV). Removal energies haven't been checked against measurements, and aren't etch rates. They can jump by several eV between coverages, with how well the hole heals. Of about 1,600 whose remaining atoms another calculation also reached, a fifth were over 10% lower with the rest in its lowest known form. RPBE's removal energies can be far below the others'. In one test each on Si, TiN and HfO₂, relaxing the slabs in RPBE at its own volume raised them by 1, 5 and 19% (up to 0.65 eV), which closed under a fifth of that difference. A second search, twice as hard and from another seed, ended over 0.05 eV a cell above or below the first in 3 of 78 plain overlayers, and in 33 of 76 rebuilt layers. Those 33 differed by a median 3% of the mean reaction energy (0.04 eV), and four by over 10%. On the same structures and one k-point, VASP differed from our DFT code by a mean 0.7% in both 173 reaction energies (0.01 eV) and 100 removal energies (0.03 eV).", "lowest_structure_in_r²SCAN+rVV10": "The added atoms lie on the surface, and break none of its back bonds.", "reaction_energies_eV (negative is downhill)": [{"reaction": "H(surface) + HI(g) → I(surface) + H₂(g)", "mean_from_the_starting_surface": {"r²SCAN+rVV10": 0.5, "RPBE": 0.96, "rev-vdW-DF2": 0.46, "HSE06": 0.88}, "methods_on_its_sign": "they agree"}, {"reaction": "H(surface) + 1/2 I₂(g) → I(surface) + 1/2 H₂(g)", "mean_from_the_starting_surface": {"r²SCAN+rVV10": 0.45, "RPBE": 0.92, "rev-vdW-DF2": 0.45, "HSE06": 0.8}, "methods_on_its_sign": "they agree"}], "taking_off_an_atom": {"about": "The energy to take one atom of the surface into the gas, alone or with ligands from within 5 Å. PET-MAD-S ranked up to 12 unlike atoms that have enough within that reach, mostly with only their own and the nearest others, and DFT relaxed what the easiest of those left behind. That had no further search, so each value is an upper bound on its reaction's energy in this cell. A lone atom was taken from a modified site. Bonds and moves are net changes, since a like atom can drop into the hole. Only these products were tried.", "from_this_surface": [{"leaves_as": "CI(g)", "its_unpaired_electrons_in_r²SCAN+rVV10": 1, "energy_eV": {"r²SCAN+rVV10": 9.43, "RPBE": 8.12, "rev-vdW-DF2": 9.33, "HSE06": 9.58}, "methods_on_the_sign": "they agree", "bonds_cut": {"C–C": 3}, "its_ligands": "It had 1 of its 1 ligand already.", "atoms_tried": 6, "largest_move_of_the_rest_Å": 0.35}], "from_the_starting_surface": [{"leaves_as": "CH(g)", "its_unpaired_electrons_in_r²SCAN+rVV10": 1, "energy_eV": {"r²SCAN+rVV10": 10.74, "RPBE": 10.02, "rev-vdW-DF2": 10.79, "HSE06": 11.13}, "methods_on_the_sign": "they agree", "bonds_cut": {"C–C": 3}, "its_ligands": "It had 1 of its 1 ligand already.", "atoms_tried": 3, "largest_move_of_the_rest_Å": 0.38}]}, "the_modified_layer": {"about": "All in r²SCAN+rVV10, as means over each group. For the surface's own atoms, two numbers are the values before and after the modification. Bonds are judged by distance. A back bond joins two of the starting surface's atoms, other than H and terminal groups, and counts as broken once it's 25% longer or another atom has gone into it. ICOHP (more negative for a stronger covalent bond, and not a bond energy) and the bond order ICOBI come from our DFT code's own, still provisional projection, and compare only between bonds of the same elements. Bader's charges are left out where their basins are in doubt. Löwdin's depend on the projection, and show only trends.", "added_atoms": [{"atoms": "1 I, bonded to 1 C", "height_over_those_Å": 2.15, "Bader_charge_e": -0.08, "Löwdin_charge_e": -0.03, "I–C": {"length_Å": 2.232, "ICOHP_eV": -4.75, "ICOBI": 0.88}}], "lowest_and_highest_added_atom_over_the_starting_top_Å": [1.14, 1.14], "mean_distance_to_the_nearest_like_added_atom_Å": {"I": 10.06}, "the_surface's_atoms": [{"atoms": "1 C, bonded to 1 I of the added atoms", "rise_Å": 0.0, "Bader_charge_e": [0.01, -0.14], "change_of_Löwdin_charge_e": 0.09, "back_bonds_an_atom": {"before": 3.0, "kept": 3.0}, "kept_back_bonds": {"to": "C", "length_Å": [1.566, 1.567], "ICOHP_eV": [-10.08, -10.24], "ICOBI": [0.961, 0.966]}}], "broken_back_bonds_in_the_cell": 0}, "levels_eV": {"about": "The edges are the highest filled and lowest empty levels on the mesh, from the vacuum over the top face. The whole slab's are often states of its untreated back, so the upper half's take only levels with a third or more of their weight above about the starting slab's middle, and can jump by 1 eV or more as a level crosses that share. They are a thin slab's, which may be surface states, and aren't the bulk's ionisation energy or electron affinity.", "edges": {"r²SCAN+rVV10": {"before": {"whole_slab": [-4.39, -0.44], "upper_half": [-4.39, -0.44]}, "after": {"whole_slab": [-4.93, -1.78], "upper_half": [-4.93, -1.78]}}, "HSE06": {"before": {"whole_slab": [-4.87, -0.55], "upper_half": [-4.87, -0.55]}, "after": {"whole_slab": [-5.41, -1.41], "upper_half": [-5.41, -1.41]}}}, "rise_of_the_vacuum_level_over_the_held_atoms'_potential": {"r²SCAN+rVV10": 0.54, "RPBE": 0.52, "rev-vdW-DF2": 0.49, "HSE06": 0.54}}, "other_structures": {"others_that_r²SCAN+rVV10_relaxed_to_within_0.01_to_0.2_eV_a_cell": 0}, "structure": {"about": "Relaxed in r²SCAN+rVV10, in Cartesian Å, and without its 80 deepest atoms.", "cell": [[10.062, 0.0, 0.0], [0.0, 10.062, 0.0], [0.0, 0.0, 28.0]], "added": ["I 0.00 3.90 11.27"], "others": ["H 5.03 8.79 10.13", "H 7.55 8.80 10.13", "H 2.51 8.80 10.13", "H 5.03 3.76 10.13", "H 2.54 3.75 10.13", "H 7.52 3.75 10.13", "H 0.00 8.80 10.12", "H 2.51 6.32 10.11", "H 7.55 6.32 10.11", "H 5.03 6.31 10.11", "H 0.00 6.35 10.10", "H 7.55 1.28 10.10", "H 2.52 1.28 10.10", "H 5.03 1.28 10.10", "H 0.00 1.25 10.09", "C 0.00 3.31 9.12", "C 5.03 8.38 9.12", "C 7.55 8.38 9.12", "C 2.52 8.38 9.12", "C 7.53 3.34 9.12", "C 2.53 3.34 9.12", "C 5.03 3.34 9.12", "C 0.00 8.39 9.11", "C 7.55 6.76 9.11", "C 2.51 6.76 9.11", "C 5.03 6.75 9.10", "C 0.00 6.77 9.10", "C 7.54 1.72 9.10", "C 2.52 1.72 9.10", "C 5.03 1.72 9.10", "C 0.00 1.69 9.09", "C 8.80 3.71 8.33", "C 1.26 3.71 8.33", "C 6.29 8.74 8.31", "C 3.77 8.74 8.31", "C 8.80 8.74 8.31", "C 1.26 8.74 8.31", "C 6.29 3.70 8.31", "C 3.78 3.70 8.31", "C 8.80 6.41 8.29", "C 1.26 6.41 8.29", "C 6.29 6.40 8.29", "C 3.77 6.40 8.29", "C 6.29 1.37 8.29", "C 3.77 1.37 8.29", "C 8.80 1.36 8.28", "C 1.26 1.36 8.28", "C 8.81 5.04 7.50", "C 1.25 5.04 7.50", "C 6.29 5.04 7.49", "C 3.77 5.04 7.49", "C 6.29 0.01 7.49", "C 3.77 0.01 7.49", "C 8.80 0.01 7.49", "C 1.26 0.01 7.49", "C 8.81 2.56 7.31", "C 1.25 2.56 7.31", "C 6.29 7.59 7.31", "C 3.77 7.59 7.31", "C 8.80 7.59 7.31", "C 1.26 7.59 7.31", "C 6.29 2.56 7.30", "C 3.78 2.56 7.30", "C 0.00 5.04 6.57", "C 7.55 5.04 6.57", "C 2.51 5.04 6.57", "C 5.03 5.04 6.57", "C 5.03 0.01 6.57", "C 7.54 0.01 6.57", "C 2.52 0.01 6.57", "C 0.00 0.01 6.57", "C 0.00 2.56 6.46", "C 7.55 2.56 6.46", "C 2.52 2.56 6.46", "C 5.03 7.59 6.46", "C 0.00 7.59 6.46", "C 7.55 7.59 6.46", "C 2.52 7.59 6.46", "C 5.03 2.55 6.45"]}, "run_times": ["r²SCAN+rVV10 relaxation of the starting surface in our DFT code, with other functionals' single points (160 atoms): 915 s on 16 vCPUs (Intel Xeon).", "r²SCAN+rVV10 relaxations of a gas in our DFT code, with other functionals' single points, 5 runs (2 atoms): 29 to 1,543 s each on 8 vCPUs (AMD EPYC).", "relaxations with the treatment undone, on the learned potential PET-MAD-S (1.6): 269 s on 16 vCPUs (AMD EPYC 9755).", "r²SCAN+rVV10 relaxations of the surfaces that products leave behind, in our DFT code, with other functionals' single points, 3 runs (158 atoms): 4,067 to 6,052 s each on 16 vCPUs (AMD EPYC, AMD EPYC 9755, Intel Xeon).", "HSE06 single points in our DFT code, from r²SCAN+rVV10's states, 2 runs (158 atoms): 101 to 108 s each on one H100.", "a look for atoms to remove, on the learned potential PET-MAD-S (1.6): 74 s on 16 vCPUs (Intel Xeon).", "basin hopping on the learned potentials PET-MAD-XS and PET-MAD-S (1.6), 2 runs (160 atoms): 2,872 to 2,951 s each on 16 vCPUs (AMD EPYC, Intel Xeon).", "r²SCAN+rVV10 relaxations of a coverage's candidates in our DFT code, with other functionals' single points (160 atoms): 928 s on 16 vCPUs (AMD EPYC).", "relaxations with a learned potential, and not DFT (160 atoms): 1 s on one shared H100."]}